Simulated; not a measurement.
{"formula": "AgSn2(PO4)3", "space_group": "R-3", "property": "relaxed structure and formation energy", "method": {"name": "r²SCAN", "program": "dft", "known_error": "On oxides and halides in our tests, it missed measured formation enthalpies by 0.07 eV per atom and volumes by 1% on average. Its competing phases and elements may have used any of our builds. Put on one zero, their energies agreed within 0.13 meV per atom in nine of ten, but about one magnetic run in fifty ended in another state."}, "notes": ["A learned potential took the relaxation's first steps, and DFT finished it. No distortion of lower symmetry was looked for, except any that an order of spins or orbitals brings, so the crystal may be unstable against one.", "The values with spin–orbit coupling rest on a further run, with no atom moved. All the others leave it out.", "The hull is built from a list of measured and predicted phases of these elements, in the same method. Most of those were relaxed by a learned potential and then loosely by DFT, which in a few left the potential's cell as it was.", "In our tests the cohesive energies of 22 transition metals missed by 0.4 eV per atom on average, and a compound carries its elements' errors in proportion.", "A label such as Ag1 counts that element's sites, in the structure's order.", "The formation energy is relative to fcc Ag, grey Sn, black P (measured enthalpies usually start from red P or else from white P, which lies higher) and O₂ molecules.", "Our list of phases has no other structure of this formula, so none was compared.", "r²SCAN puts Cu's and Ag's filled d levels too high, so such a compound's gap is typically 0.8 to 1.5 eV too narrow, and can close."], "values": {"formation_energy_eV_per_atom": -2.072, "energy_above_hull_meV_per_atom": 0, "cohesive_energy_eV_per_atom": 5.05, "band_gap_eV": 3.15, "gap_is_direct": true, "least_direct_gap_eV": 3.15, "density_g_per_cm3": 4.41, "volume_Å3_per_atom": 13.2, "magnetic_order": "none", "formation_energy_with_spin_orbit_eV_per_atom": -2.068, "band_gap_with_spin_orbit_eV": 3.06, "least_direct_gap_with_spin_orbit_eV": 3.06, "dimensions_of_bonding": 3, "is_polar": false, "nearest_neighbours_Å": {"P–O": 1.52, "Sn–O": 2.01, "Ag–O": 2.54}, "neighbours": {"Ag1": "6 O at 2.54 Å", "Ag2": "6 O at 2.63 Å", "Sn1 and Sn2": "6 O at 2.01 to 2.04 Å [SnO₆ octahedron, angles 83 to 96°]", "P": "4 O (1 at 1.52, 1 at 1.53 and 2 at 1.54 Å)", "O1 and O3": "1 P at 1.52 to 1.53 Å and 1 Sn at 2.01 to 2.02 Å (P–O–Sn 144 to 153°)", "O2 and O4": "1 P at 1.54 Å, 1 Sn at 2.04 Å (P–O–Sn 138 to 141°) and 1 Ag at 2.54 to 2.63 Å"}, "shortest_distances_of_other_pairs_Å": {"Ag–Sn": 3.32}, "lowest_mixture_of_other_formulas": [{"formula": "SnP2O7", "space_group": "P-1", "share_of_atoms": 0.741, "formation_energy_eV_per_atom": -2.238, "structure_is_from": "the Materials Project"}, {"formula": "Ag3PO4", "space_group": "C2/c", "share_of_atoms": 0.148, "formation_energy_eV_per_atom": -1.234, "structure_is_by_analogy": true}, {"formula": "SnO2", "space_group": "P4_2/mnm", "share_of_atoms": 0.111, "formation_energy_eV_per_atom": -1.869, "structure_is_from": "the Materials Project"}], "energy_above_that_mixture_meV_per_atom": -24}, "structure": {"cell": {"a": 8.503, "c": 22.761}, "sites": [["Ag", "3a", 0, 0, 0], ["Ag", "3b", 0, 0, 0.5], ["Sn", "6c", 0, 0, 0.1458], ["Sn", "6c", 0, 0, 0.351], ["P", "18f", 0.0011, 0.2921, 0.7499], ["O", "18f", 0.0061, 0.803, 0.1927], ["O", "18f", 0.0239, 0.1946, 0.0881], ["O", "18f", 0.0628, 0.2225, 0.6977], ["O", "18f", 0.068, 0.2109, 0.4077]], "relaxed_in": "r²SCAN", "before_relaxation": {"source": "a guess, made by putting other elements into another crystal's structure, and relaxing or resizing it with learned potentials", "space_group": "R-3", "cell": {"a": 8.499, "c": 22.776}, "sites": [["Ag", "3a", 0, 0, 0], ["Ag", "3b", 0, 0, 0.5], ["Sn", "6c", 0, 0, 0.1457], ["Sn", "6c", 0, 0, 0.3511], ["P", "18f", 0.0006, 0.2921, 0.7498], ["O", "18f", 0.0036, 0.8021, 0.1929], ["O", "18f", 0.0262, 0.1961, 0.0879], ["O", "18f", 0.0629, 0.2238, 0.6973], ["O", "18f", 0.0699, 0.2112, 0.4082]]}}, "notes_on_the_results": {"notes": ["Through its 6 O, each Ag shares faces with 2 Sn, and corners with 6 P. Through its 6 O, each Sn shares a face with 1 Ag, and corners with 6 P. Through its 4 O, P shares corners with 2 Ag and 4 Sn.", "The Ag₃PO₄ in the mixture lies 12 meV per atom below a measured form, which is in space group P-43n (COD 1007043).", "The relaxed crystal is itself among the listed phases, one built by analogy with a form of NaSn₂P₃O₁₂.", "No moments survive from a start with parallel spins.", "The band gap is direct, at Γ."]}, "run_times": {"relaxation_and_ground_state": ["The learned potential PET-MAD, first guess at the structure, which DFT may not use (36 atoms): 32 s on 4 vCPUs (AMD EPYC).", "r²SCAN single point (36 atoms, 25 k-points, spin-polarised): 9 s on 16 vCPUs (AMD EPYC).", "r²SCAN single point (36 atoms, 16 k-points): 11 s on 4 vCPUs (AMD EPYC).", "r²SCAN relaxation, 2 runs (36 atoms): 11 s (25 k-points, 7 steps) and 13 s (98 k-points, 2 steps) on 16 vCPUs (AMD EPYC).", "r²SCAN single point with band energies (36 atoms, 25 k-points, bands at 43 k-points): 23 s on 16 vCPUs (AMD EPYC).", "r²SCAN single point with band energies (36 atoms, 25 k-points, bands at 3 k-points): 14 s on 4 vCPUs (AMD EPYC).", "r²SCAN+SOC single point with band energies (36 atoms, 16 k-points, bands at 8 k-points): 16 s on 16 vCPUs (AMD EPYC).", "Together these used 23 vCPU-minutes."]}}